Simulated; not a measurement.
{"formula": "CuFe2Rh3S8", "space_group": "R3m", "property": "lattice thermal conductivity", "of": {"temperature_K": 300}, "method": {"name": "the phonons' Boltzmann equation with three-phonon, four-phonon and isotope scattering but none by spins, and wave-like tunnelling between branches, on forces from r²SCAN", "program": "The DFT code, phono3py 4.13 and FourPhonon 1.3, with our own scripts for the force constants", "known_error": "In our test of r²SCAN near 300 K on 44 crystals that are bonded in three dimensions, it lay typically 13% above single crystals' measured values and 50% above polycrystals', and one in ten was off by a factor of 2. None of those was a metal or a magnet, or held hydrogen."}, "notes": ["The crystal is taken as perfectly ordered, and any mixing of its elements on one kind of site, as in a solid solution, would usually lower the conductivity, and greatly if their masses differ widely.", "The conductivity is a mean over directions, for the perfect lattice as it is at 0 K, whether or not that survives to this temperature.", "The forces are those of the ferrimagnetic state that was calculated, at 0 K. Heat that the spins carry is left out, and so is their scattering of phonons. That scattering would lower the lattice's part, above all where the spins are disordered. In our test at 300 K, MnF₂, MnO and MnTe, and NiO and Fe₂O₃ with a U, came out at 0.7 to 1.4 times their measured conductivities, but Cr₂O₃ at 3.4 times.", "The strongest bonds set the cubic forces' share, which says little of a loosely held atom.", "The carriers' medians are weighted by the heat that each mode carries, and that of the free path needn't be the product of the other two. These medians follow whichever modes still carry the heat, so more scattering can raise them.", "Branches are counted from the lowest at each wavevector.", "The phonons' mesh has 729 wavevectors, and a listed mode's share of the heat is that of all its equivalent wavevectors together. The modes nearest Γ also stand for the longer waves that the mesh misses, so their shares, and those of the lowest frequencies, depend on the mesh.", "Tunnelling between branches is in the conductivity, and is left out of the shares of the heat and of the medians.", "An element's sites are numbered in the order in which the structure lists them.", "The heat capacity and the diffusivity too are the vibrations' alone.", "Wavevectors q are in the reciprocal axes of the conventional cell.", "The remaining notes are on the crystal's structure and ground state.", "r²SCAN's large moments can open a gap in a chalcogenide or pnictide of Fe, Co or Ni that is really a metal, as FeSe is, though a real gap may also be over twice as wide.", "r²SCAN can choose the wrong magnetic order, or give one to a crystal that really has none."], "caution": "Some of these results are doubtful; see the notes after them.", "values": {"conductivity_W_per_m_K": 9.7, "conductivity_by_axis_W_per_m_K": {"a": 11, "b": 11, "c": 7.7}, "isotopically_pure_conductivity_W_per_m_K": 9.7, "conductivity_in_100_nm_grains_W_per_m_K": 4.3, "conductivity_by_axis_within_one_100_nm_grain_W_per_m_K": {"a": 4.8, "b": 4.8, "c": 3.2}, "frequency_below_which_heat_is_carried_in_100_nm_grains_cm-1": {"50%": 68, "90%": 137}, "percent_of_heat_by_the_lowest_three_branches_in_100_nm_grains": 78, "lattice_thermal_diffusivity_mm2_per_s": 4.5, "isochoric_heat_capacity_MJ_per_m3_K": 2.15, "heat_carriers": {"median_free_path_nm": 130, "median_speed_km_per_s": 2.9, "median_lifetime_ps": 33, "percent_of_heat_capacity_that_carries_half_the_heat": 0.49}, "frequency_below_which_heat_is_carried_cm-1": {"50%": 49, "90%": 99}, "percent_of_heat_by_frequency_cm-1": {"0 to 20": 15, "20 to 40": 28, "40 to 60": 20, "60 to 80": 21, "80 to 100": 7, "100 to 120": 3, "120 to 140": 2, "over 140": 4}, "percent_of_heat_by_branch": {"1": 30, "2": 33, "3": 28, "4": 2, "5": 1, "6": 1, "7 to 42": 6}, "modes_that_carry_the_most_heat": [{"branch": 3, "at": "q = (1/9, 0, 0)", "equivalent_wavevectors": 6, "frequency_cm-1": 36, "speed_km_per_s": 5.8, "lifetime_ps": 84, "percent_of_heat": 7.1}, {"branch": 2, "at": "q = (1/9, 0, 0)", "equivalent_wavevectors": 6, "frequency_cm-1": 19, "speed_km_per_s": 3.0, "lifetime_ps": 270, "percent_of_heat": 6.3}, {"branch": 1, "at": "q = (1/9, 0, 0)", "equivalent_wavevectors": 6, "frequency_cm-1": 18, "speed_km_per_s": 2.9, "lifetime_ps": 240, "percent_of_heat": 5.2}, {"branch": 2, "at": "q = (0, 1/9, 1/3)", "equivalent_wavevectors": 6, "frequency_cm-1": 27, "speed_km_per_s": 2.9, "lifetime_ps": 120, "percent_of_heat": 2.5}, {"branch": 3, "at": "q = (1/9, 0, 1/3)", "equivalent_wavevectors": 6, "frequency_cm-1": 49, "speed_km_per_s": 5.3, "lifetime_ps": 38, "percent_of_heat": 2.5}, {"branch": 1, "at": "q = (1/9, 0, 1/3)", "equivalent_wavevectors": 6, "frequency_cm-1": 26, "speed_km_per_s": 2.9, "lifetime_ps": 120, "percent_of_heat": 2.5}, {"branch": 1, "at": "q = (0, 1/9, 1/3)", "equivalent_wavevectors": 6, "frequency_cm-1": 27, "speed_km_per_s": 2.9, "lifetime_ps": 120, "percent_of_heat": 2.4}, {"branch": 3, "at": "q = (0, 1/9, 1/3)", "equivalent_wavevectors": 6, "frequency_cm-1": 49, "speed_km_per_s": 5.3, "lifetime_ps": 34, "percent_of_heat": 2.3}], "heat_capacity_weighted_anharmonic_linewidth_percent_of_frequency": 0.96, "cubic_forces_at_classical_thermal_displacements_percent_of_harmonic": 17, "four_phonon_percent_of_heat_carrying_phonons_scattering": 5, "tunnelling_percent_of_conductivity": 1}, "structure": {"cell": {"a": 7.048, "c": 16.638}, "sites": [["Cu", "3a", 0, 0, 0], ["Fe", "3a", 0, 0, 0.2424], ["Fe", "3a", 0, 0, 0.6398], ["Rh", "9b", 0.168, 0.832, 0.4563], ["S", "3a", 0, 0, 0.3821], ["S", "3a", 0, 0, 0.8636], ["S", "9b", 0.1601, 0.8399, 0.7129], ["S", "9b", 0.1785, 0.8215, 0.205]], "relaxed_in": "r²SCAN", "starting_structure": "a calculated one from the Alexandria database"}, "ground_state": {"method": "r²SCAN", "program": "dft", "energy_above_hull_meV_per_atom": 11, "magnetic_order": "ferrimagnetic"}, "notes_on_the_results": {"notes": ["The force constants were fitted to the forces in 100 randomly displaced supercells, without the long-range forces of Born charges, which couldn't be calculated.", "The conductivity would be 6% higher without four-phonon scattering, and 1% lower in the relaxation-time approximation.", "Our own correction for the longest sound waves, which phono3py's mesh samples poorly, gives 16% of the conductivity.", "The grains' walls are taken to scatter every phonon. The conductivity in grains includes 0.14 W/(m K) of tunnelling, which was calculated again with the walls' scattering added to the modes' widths. The values by axis within one grain include tunnelling.", "By the fitted force constants, the lowest optical mode at Γ is 101 cm⁻¹, moving the atoms mostly perpendicular to c, with 39% of its kinetic energy on Fe (39% on Fe2), 25% on Cu, 19% on S (13% on S3) and 16% on Rh; and the lowest mode of the waves that double the cell, at q = (0, 0, 3/2), is 66 cm⁻¹, moving the atoms mostly perpendicular to c, with 50% of its kinetic energy on Rh, 32% on S (14% on S3) and 10% on Cu. A mode can be low because its atoms are heavy, so these shares needn't show which atom is held most loosely.", "A separate calculation of its harmonic spectrum, by frozen waves, found no imaginary mode at its own wavevectors.", "The remaining notes are on the crystal's structure and ground state.", "The crystal's relaxation moved far from the starting structure."]}, "run_times": {"this_property": ["Drawing of randomly displaced supercells: 2 s on 4 vCPUs (AMD EPYC).", "r²SCAN single point, 104 runs (spin-polarised): from 29 s (56 atoms, 16 k-points) to 2.8 min (70 atoms, 40 k-points) on 16 vCPUs (AMD EPYC), summing to 2.2 h.", "PBEsol+U single point, 16 runs (14 atoms, spin-polarised): from 16 s (24 k-points, light settings) to 61 s (48 k-points) on 4 vCPUs (AMD EPYC), summing to 8.1 min.", "PBEsol+U search for the lowest filling of the orbitals, 3 runs (14 atoms, 16 k-points, spin-polarised, light settings): 20 s to 3.6 min each on 4 vCPUs (AMD EPYC), summing to 4.5 min.", "PBEsol+U relaxation, 4 runs (14 atoms, spin-polarised): from 65 s to 88 s (both of those: 189 k-points, 5 steps) on 16 vCPUs (AMD EPYC), summing to 5.1 min.", "PBEsol+U single point with band energies, 3 runs (14 atoms, 392 k-points, spin-polarised): from 40 s (bands at 74 k-points) to 68 s (bands at 290 k-points) on 16 vCPUs (AMD EPYC), summing to 2.6 min.", "phono3py and FourPhonon, phonon Boltzmann transport with three-phonon scattering and randomly sampled four-phonon processes, after a fit of force constants to given forces (14 atoms, 729 three-phonon q-points): 5.7 min on 16 vCPUs (Intel Xeon).", "Together these used 39 vCPU-hours."]}}